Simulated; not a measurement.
{"step": "cyclo[C(CH2CH3)CH2CH2CH2CH]* → cyclo[C(CH2CH3)CH2CH2CHCH]* + H*", "face": "NiAl(110)", "about": "Part of a network of reactions for the thermal atomic layer deposition of NiAl on itself. The slab was cut from the crystal at rev-vdW-DF2's lattice (a = 2.881 Å), and is 6.2 Å thick, with its lowest 50% of atoms held and Al and Ni outermost. In rev-vdW-DF2 it had the lowest surface energy of 8 endings of 5 low-index faces that aren't polar, each in its smallest cell, at chemical potentials midway between those of the film's equilibria with its two neighbouring solids. In rev-vdW-DF2's tests of this slab with Cl, CO and an adatom, a finer k-mesh than the energies' moved an energy of adsorption by up to 0.02 eV (1.2%), a wider cell (where the site was the same) by 0.01 eV (1.1%), and more held layers by 0.04 eV (2.9%), where the percentages are of those energies' mean size.", "method": "Plane-wave PAW DFT in our DFT code. rev-vdW-DF2 made the structures and vibrations, from starts that learned potentials proposed, and r²SCAN+rVV10, optB88-vdW and RPBE are single points on those structures. optB88-vdW is close kin to rev-vdW-DF2, so their agreement shows little, and RPBE has no dispersion, so it binds large fragments too weakly. A star marks what is adsorbed. Each fragment is alone in its cell on a clean face, where a film that grows is crowded and rough. Energies are electronic, with no zero-point energy unless they say so. The slab is Al32Ni32, with its lowest 32 atoms held, in a cell of 0.94 nm² by 25 Å, with a dipole correction. Its k-mesh is 2×2 shifted for structures and 3×3 for energies, which are extrapolated from a Gaussian smearing of 0.2 eV. Each energy had a search for lower electronic states. rev-vdW-DF2's also tested for a magnet, and the other methods have spin only where it found one. Wavenumbers are with the slab held still, so by the reduced mass the stretch of a bond to one of its atoms is too low, by up to about half where that atom is much the lighter. Reactants and products are each at their lowest found, and apart, from runs that aren't among those timed here. Free molecules and solids were relaxed in rev-vdW-DF2 too, in cells and meshes of their own, and each method has one cutoff for them and the slab. Atoms count as bonded within 1.22 times the sum of their covalent radii plus 0.1 Å, and hollows of different stacking aren't told apart.", "search": "The learned potential PET-MAD began 18 scans and 40 guesses with the bonds half made, and refined the lowest, which it also tried at 24 other places. Another learned potential climbed from 32 copies of the lowest tops. DFT tried 5 of the lowest paths, and a lower one may exist. Moves between sites and conformers are taken to be faster than the step. One calculator jumped between all these structures, which is the likely cause of any warning on its trajectory's energy.", "known_errors": ["Against 15 barriers of small molecules on Ru, Rh, Ir and NiAl, derived from measurements (three are those of functionals that match molecular beams, one of them RPBE), the mean absolute error was 0.41 eV (46% of the mean size) in rev-vdW-DF2, 0.50 (55%) in r²SCAN+rVV10, 0.35 (39%) in optB88-vdW and 0.16 (18%) in RPBE. On average rev-vdW-DF2 put the 7 from the gas 0.56 eV (77%) too low, the 5 splittings on the surface 0.29 eV (31%) too low and the 3 recombinations 0.28 eV (22%) too high. In rev-vdW-DF2, 29 differences between them of over 0.2 eV (0.87 on average) were 58% off, and 86% had the right sign. So rev-vdW-DF2 missed our pass mark (0.2 eV and 25%, with differences under 50% off and 85% right in sign). RPBE met it. Trends between faces are barely tested. No measured case had a halogen, a precursor or a large ligand, or was on Mo or a silicide.", "A random 162 steps were searched again on PET-MAD alone, about three times as hard and from another seed. In rev-vdW-DF2 its top was over 0.1 eV lower (about 14% of a typical barrier) in 24, and that much higher in 11. Only 10 of the lower ones were converged saddles that lead to the products, and those were at most 0.5 eV lower.", "As a test of the program alone, VASP made r²SCAN+rVV10 single points on the same structures for 1099 steps of smaller fragments without spin. Its barriers differed from our DFT code's by a mean 0.004 eV (0.6% of their mean size), and by at most 0.03."], "outcome": "The top is a saddle that was converged on DFT's forces, with a negative curvature along its mode. DFT relaxations from its two sides gave the structures before and after it. Those could stop at 0.05 eV/Å, so either may be a shelf and no true minimum.", "top_above_the_reactants_eV": {"rev-vdW-DF2": 1.13, "r²SCAN+rVV10": 1.09, "optB88-vdW": 1.24, "RPBE": 1.32, "range": "0.23 eV, 19% of their mean size (0.15 eV without RPBE)"}, "top_above_the_free_molecule_eV": {"rev-vdW-DF2": 0.43, "r²SCAN+rVV10": 0.35, "optB88-vdW": 0.43, "RPBE": 1.63, "range": "1.28 eV, 180% of their mean size (0.08 eV without RPBE)", "signs": "agree"}, "reaction_energy_eV": {"rev-vdW-DF2": 0.54, "r²SCAN+rVV10": 0.49, "optB88-vdW": 0.59, "RPBE": 0.79, "range": "0.30 eV, 50% of their mean size (0.10 eV without RPBE)", "signs": "agree"}, "rates": {"about": "By transition-state theory, at kT/h over the highest in free energy of the top and the two sides, with no tunnelling, diffusion or count of equivalent paths. Where two fragments meet, a constant is per site, and is to be multiplied by both coverages. The adsorbate's atoms vibrate harmonically on a rigid slab, with imaginary modes and those under 50 cm⁻¹ raised to that, which understates the entropy of what is loosely bound.", "°C": [200, 300, 400], "forward": {"rev-vdW-DF2_zero_point_change_to_the_top_eV": -0.17, "rev-vdW-DF2_prefactor_over_the_top_at_300_°C_per_s": "4.0e+12", "log10_rate_constant_per_s": {"rev-vdW-DF2": [2.3, 4.2, 5.5], "r²SCAN+rVV10": [2.7, 4.5, 5.8], "optB88-vdW": [1.1, 3.2, 4.7], "RPBE": [0.4, 2.6, 4.1], "range": [2.3, 1.9, 1.7], "range_without_RPBE": [1.6, 1.3, 1.1]}}, "backward": {"rev-vdW-DF2_zero_point_change_to_the_top_eV": -0.01, "rev-vdW-DF2_prefactor_over_the_top_at_300_°C_per_s": "2.4e+13", "log10_rate_constant_per_s": {"rev-vdW-DF2": [7.1, 8.2, 9.1], "r²SCAN+rVV10": [7.0, 8.2, 9.0], "optB88-vdW": [6.5, 7.8, 8.6], "RPBE": [7.8, 8.8, 9.5], "range": [1.3, 1.0, 0.9], "range_without_RPBE": [0.6, 0.4, 0.5]}}, "from_the_gas": {"about": "Of an ideal gas that is trapped at every collision, and then either leaves or takes this step, on 15 sites a nm².", "collisions_per_site_and_s_at_10_Pa": [8200.0, 7500.0, 6900.0], "log10_chance_per_collision": {"rev-vdW-DF2": [-7.5, -6.8, -6.2], "r²SCAN+rVV10": [-6.6, -6.0, -5.6], "optB88-vdW": [-7.4, -6.8, -6.2], "RPBE": [-20.2, -17.3, -15.2], "range": [13.6, 11.3, 9.6], "range_without_RPBE": [0.9, 0.8, 0.6]}}}, "in_rev-vdW-DF2": {"apart": {"cyclo[C(CH2CH3)CH2CH2CH2CH]*": "no bond to the slab", "cyclo[C(CH2CH3)CH2CH2CHCH]*": "C to 1 Al", "H*": "H to 1 Al and 2 Ni"}, "along_the_path": {"before": {"eV_against_the_top_on_the_structures_mesh": -1.08, "parting_C11–H13_Å": 1.11, "bonded": "no bond to the slab"}, "top": {"eV_against_the_top_on_the_structures_mesh": 0.0, "parting_C11–H13_Å": 1.7, "bonded": "H to 1 Ni"}, "after": {"eV_against_the_top_on_the_structures_mesh": -0.37, "parting_C11–H13_Å": 2.46, "bonded": "C to 1 Ni; H to 1 Al and 2 Ni"}}, "at_the_top": {"bonds_to_the_slab_Å": {"H13–Ni(s)": [1.58]}, "own_bonds_Å": {"C1–C5": 1.53, "C5–C8": 1.49, "C8–C9": 1.36, "C9–C11": 1.46, "C11–C14": 1.53, "C8–C17": 1.51, "C14–C17": 1.54}, "bader_charge_e": -0.22, "bader_charges_e": {"C1": 0.02, "C5": 0.05, "C8": -0.04, "C9": -0.09, "C11": -0.11, "C14": 0.04, "C17": 0.01}, "work_function_eV": {"clean": 4.89, "with_it": 3.98}, "d_band_centre_of_the_bonded_atoms_when_clean_eV": -1.53, "largest_move_of_a_slab_atom_Å": 0.2, "wavenumbers_cm-1": "919i 34 48 66 69 99 126 159 191 233 263 366 404 464 537 583 676 733 791 823 860 875 896 952 972 975 1027 1052 1056 1113 1125 1189 1232 1234 1245 1276 1297 1349 1363 1393 1399 1420 1442 1451 1551 1573 2803 2862 2906 2914 2928 2944 2967 2991 3010 3070 3090", "structure_Å": "C1 0.00 0.00 3.75; H2 0.46 -0.95 4.06; H3 0.32 0.79 4.45; H4 0.39 0.25 2.75; C5 -1.52 -0.12 3.72; H6 -1.90 -0.43 4.72; H7 -1.82 -0.95 3.04; C8 -2.25 1.11 3.30; C9 -1.72 2.25 2.77; H10 -0.66 2.44 2.62; C11 -2.77 3.21 2.43; H12 -2.54 4.28 2.45; H13 -3.47 2.58 1.01; C14 -4.00 2.73 3.20; H15 -4.97 2.97 2.72; H16 -4.00 3.23 4.18; C17 -3.75 1.22 3.37; H18 -4.21 0.66 2.53; H19 -4.17 0.80 4.29; Ni(s) -2.68 3.51 0.01"}}, "notes": ["In RPBE the reactant lies above the free molecule at this structure, so that method's rates here mean little.", "No barrier was sought between the gas and its adsorbed state."], "run_times": ["a search for a fragment's poses with the learned potential PET-MAD (83 atoms): 761 s on 16 vCPUs (AMD EPYC).", "a search for a step's saddles with the learned potential PET-MAD (83 atoms): 1,293 s on 16 vCPUs (AMD EPYC).", "rev-vdW-DF2 search for a saddle and its ends in our DFT code, with the learned potential PET-MAD choosing the steps, 2 runs (83 atoms): 498 to 672 s each on 16 vCPUs (AMD EPYC).", "rev-vdW-DF2 relaxation of a slab in our DFT code (64 atoms): 23 s on 16 vCPUs (AMD EPYC).", "rev-vdW-DF2 single point on a slab in our DFT code, with a search for lower electronic states, 3 runs (64 to 83 atoms): 12 to 166 s each on 16 vCPUs (AMD EPYC).", "r²SCAN+rVV10 single point on a slab in our DFT code, with a search for lower electronic states, 2 runs (64 to 83 atoms): 68 to 69 s each on 16 vCPUs (AMD EPYC).", "optB88-vdW single point on a slab in our DFT code, with a search for lower electronic states, 2 runs (64 to 83 atoms): 25 to 36 s each on 16 vCPUs (AMD EPYC).", "RPBE single point on a slab in our DFT code, with a search for lower electronic states, 2 runs (64 to 83 atoms): 17 to 22 s each on 16 vCPUs (AMD EPYC).", "searches for saddles and their ends with a learned potential, and not DFT (83 atoms): 19 s on one shared H100.", "rev-vdW-DF2 force constants of an adsorbate by finite differences in our DFT code, 4 runs (83 atoms): 253 to 361 s each on 16 vCPUs (AMD EPYC)."]}